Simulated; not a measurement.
{"formula": "Zn3SeS2", "space_group": "Cc", "property": "self-trapping of a carrier as a small polaron", "of": {"carrier": "electron"}, "method": {"name": "r²SCAN supercell at one k-point, searched from several distortions in PBEsol, with the carrier's self-interaction avoided by taking its energy from an orbital of the distorted, neutral cell and its forces from a run with a twentieth of it", "program": "VASP 6.6.1, with our DFT code for the permittivities", "known_error": "In 34 cases in oxides and halides, of which only three were free holes, it agreed with measurement on whether a carrier traps itself."}, "notes": ["A starting distortion around a single atom was calculated for Zn, and for no other element.", "Only a few of the crystal's bonds and sites were distorted, so a trap elsewhere isn't ruled out.", "The remaining notes are on the crystal's structure and ground state.", "The gap in r²SCAN is typically 20 to 30% too narrow, by our tests."], "values": {"trapping_energy_eV": 0.0}, "structure": {"cell": {"a": 6.712, "b": 11.63, "c": 6.71, "beta": 109.46}, "sites": [["Zn", "4a", 0, 0.0828, 0], ["Zn", "4a", 0.0152, 0.2437, 0.5009], ["Zn", "4a", 0.0183, 0.4102, 0.0132], ["Se", "4a", 0.386, 0.0848, 0.1288], ["S", "4a", 0.3857, 0.2524, 0.6301], ["S", "4a", 0.3865, 0.417, 0.1297]], "relaxed_in": "r²SCAN", "starting_structure": "a calculated one from the Alexandria database"}, "ground_state": {"method": "r²SCAN", "program": "our DFT code", "energy_above_hull_meV_per_atom": 6, "magnetic_order": "none"}, "notes_on_the_results": {"notes": ["The supercell has 48 atoms, and its images lie 10.3 Å apart. In that cell, at one mean-value k-point, away from Γ, VASP relaxed four starting distortions with PBEsol, in which none bound the electron, and then the likeliest of them with r²SCAN. In r²SCAN, at that k-point, the undistorted cell's lowest empty orbital is 46% on Zn, 37% on S and 18% on Se, counting only what lies within spheres about the atoms, which would miss much of it if it is s-like.", "No self-trapped electron was found. From the likeliest starting structure it spread too far to count as localised in both functionals, even when the forces that it exerts on the atoms were artificially increased. So the trapping energy is given as 0. A large polaron, wider than the cell, isn't ruled out."]}, "run_times": {"this_property": ["Our DFT code, r²SCAN single point (12 atoms, 36 k-points): 7 s on 4 vCPUs (Intel Xeon 6975P-C).", "Our DFT code, r²SCAN DFPT Γ-point phonons, permittivity and Born charges with their ground state (12 atoms, 4×4×4 k-mesh, further k-points of its own for the field's response): 79 s on 16 vCPUs (AMD EPYC).", "pydefect, finite-size charge corrections: 2 s on 4 vCPUs (Intel Xeon)."]}}